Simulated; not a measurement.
{"fragment": "CHC", "formula": "C2H", "face": "Mo₃Si(110)", "about": "Part of a network of reactions for the thermal atomic layer deposition of Mo3Si on itself. The slab was cut from the crystal at rev-vdW-DF2's lattice (a = 4.891 Å), and is 6.7 Å thick, with its lowest 44% of atoms held and Si outermost. In rev-vdW-DF2 it had the lowest surface energy of 15 endings of 5 low-index faces that aren't polar, each in its smallest cell, at chemical potentials midway between those of the film's equilibria with its two neighbouring solids. In rev-vdW-DF2's tests of this slab with Cl, CO and an adatom, a finer k-mesh than the energies' moved an energy of adsorption by up to 0.008 eV (0.5%), a wider cell (where the site was the same) by 0.005 eV (0.3%), and more held layers by 0.05 eV (3.1%), where the percentages are of those energies' mean size.", "method": "Plane-wave PAW DFT. rev-vdW-DF2 made the structures and vibrations, from starts that learned potentials proposed, and r²SCAN+rVV10, optB88-vdW and RPBE are single points on those structures. optB88-vdW is close kin to rev-vdW-DF2, so their agreement shows little, and RPBE has no dispersion, so it binds large fragments too weakly. A star marks what is adsorbed. Each fragment is alone in its cell on a clean face, where a film that grows is crowded and rough. Energies are electronic, with no zero-point energy unless they say so. The slab is Mo48Si24, with its lowest 32 atoms held, in a cell of 1.35 nm² by 22.5 Å, with a dipole correction. Its k-mesh is 2×2 shifted for structures and 3×3 shifted for energies, which are extrapolated from a Gaussian smearing of 0.2 eV. Each energy had a search for lower electronic states. rev-vdW-DF2's also tested for a magnet, and the other methods have spin only where it found one. Free molecules and solids were relaxed in rev-vdW-DF2 too, in cells and meshes of their own, and each method has one cutoff for them and the slab. Atoms count as bonded within 1.22 times the sum of their covalent radii plus 0.1 Å, and hollows of different stacking aren't told apart. Wavenumbers are with the slab held still, so by the reduced mass the stretch of a bond to one of its atoms is too low, by up to about half where that atom is much the lighter.", "search": "The learned potential PET-MAD relaxed 40 starts, which were made by docking it at random sites. It then tried 16 changes to the lowest. Another learned potential relaxed 96 more starts. DFT relaxed 5 of the proposed structures.", "known_errors": ["Against 9 binding energies of H, O and small molecules on Ru, Rh and Ir, derived from measurements, the mean absolute error was 0.33 eV (29% of the mean size) in rev-vdW-DF2, 0.49 (43%) in r²SCAN+rVV10, 0.33 (29%) in optB88-vdW and 0.29 (25%) in RPBE. In rev-vdW-DF2, all of them were too strong. RPBE's error is mostly that of NH₃ and two alkanes, which it binds too weakly or not at all. In rev-vdW-DF2, 7 differences between them of over 0.2 eV (0.61 on average) were 25% off, and 100% had the right sign. So rev-vdW-DF2 missed our pass mark (0.2 eV and 25%, with differences under 50% off and 85% right in sign). Trends between faces are barely tested. No measured case had a halogen, a precursor or a large ligand, or was on Mo or a compound.", "A random 75 early fragments were searched again, about three times as hard and from another seed. In rev-vdW-DF2 that found a state over 0.1 eV lower (3% of a mean formation energy) in 6 of them, by at most 0.8 eV. The larger ones among them had had about 50 to 65 starts on PET-MAD, where later ones have 112."], "formation_energy_eV": {"reaction": "2 CH4(g) → CHC* + 3.5 H2(g)", "rev-vdW-DF2": 2.81, "r²SCAN+rVV10": 3.18, "optB88-vdW": 2.86, "RPBE": 3.57, "range": "0.76 eV, 24% of their mean size (0.37 eV without RPBE)", "signs": "agree"}, "in_rev-vdW-DF2": {"bonded": "C to 2 Mo and 1 Si; C to 1 Mo and 1 Si", "bonds_to_the_slab_Å": {"C1–Si(s)": [1.88], "C1–Mo(s)": [2.14, 2.21], "C2–Si(s)": [1.88], "C2–Mo(s)": [2.37]}, "own_bonds_Å": {"C1–C2": 1.43, "C2–H3": 1.11}, "bader_charge_e": -1.98, "bader_charges_e": {"C1": -1.15, "C2": -0.86, "H3": 0.03}, "work_function_eV": {"clean": 4.7, "with_it": 4.71}, "d_band_centre_of_the_bonded_atoms_when_clean_eV": -0.34, "largest_move_of_a_slab_atom_Å": 0.2, "wavenumbers_cm-1": "256 389 448 509 584 746 1113 1160 2843", "poses_and_their_eV_above_it_on_the_structures_mesh": [["C to 2 Mo and 1 Si; C to 1 Mo and 1 Si", 0.0], ["C to 2 Mo and 1 Si; C to 1 Mo and 1 Si", 0.07], ["C to 2 Mo and 1 Si; C to 1 Mo and 1 Si", 0.09]], "structure_Å": "C1 0.00 0.00 0.51; C2 -0.83 -1.12 0.81; H3 -1.74 -0.92 1.42; Mo(s) -0.70 -0.61 -1.49; Mo(s) 1.75 0.63 -0.53; Si(s) -0.66 1.71 0.12; Si(s) -0.58 -2.85 0.13"}, "run_times": ["a search for a fragment's poses with the learned potential PET-MAD (75 atoms): 116 s on 16 vCPUs (AMD EPYC).", "relaxations with a learned potential, and not DFT (75 atoms): 9 s on one shared H100.", "rev-vdW-DF2 relaxation of a slab, 6 runs (72 to 75 atoms): 31 to 245 s each on 16 vCPUs (AMD EPYC, Intel Xeon).", "rev-vdW-DF2 single point on a slab, with a search for lower electronic states, 3 runs (72 to 75 atoms): 19 to 457 s each on 16 vCPUs (AMD EPYC, Intel Xeon).", "r²SCAN+rVV10 single point on a slab, with a search for lower electronic states, 2 runs (72 to 75 atoms): 95 to 452 s each on 16 vCPUs (AMD EPYC, Intel Xeon).", "optB88-vdW single point on a slab, with a search for lower electronic states, 2 runs (72 to 75 atoms): 30 to 43 s each on 16 vCPUs (AMD EPYC).", "RPBE single point on a slab, with a search for lower electronic states, 2 runs (72 to 75 atoms): 39 to 64 s each on 16 vCPUs (AMD EPYC).", "rev-vdW-DF2 force constants of an adsorbate by finite differences in the DFT code (75 atoms): 332 s on 16 vCPUs (AMD EPYC)."]}